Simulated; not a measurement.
{"series": "The cleavage of fluorite-type AuAl2", "what_changes": "the plane", "about": "These values are gathered from the members' own records, and the series may have further members that aren't given here. A pair of members is compared in the methods that have both. The methods disagree on it if two put it in opposite orders, each by more than any stated margin, and it's otherwise too close to tell if one is within that margin. Signs are counted likewise. A percentage is null where the mean size is within the margin. Agreement between methods doesn't show that they're right.", "quantities": [{"quantity": "the lowest relaxed work of separation, in J/m²", "methods_and_checks": ["The work of separation is the energy to part the crystal at a cut, per unit area, and so is the sum of the two new faces' energies. The rigid one moves the two sides apart with no atom relaxed, and the traction is its slope with the opening. r²SCAN relaxed a member in VASP 6.6.1 (a patched build), and any other functional is a single point on its structures, strained to its own lattice but for HSE06 and r²SCAN+rVV10. The main method missed its check against published measurements, most of them taken from abstracts or at second hand: Griffith's toughness was off by 64% (1.3 MPa√m) at the median of 12 measured planes of metallic crystals, and too low in 9, as plastic flow adds to the real one, and the order was right in 60% of the pairs whose measurements differ by over 30%. The plane of lowest toughness was one that is seen to cleave most readily in 36 of 47 crystals."], "members": [{"member": "(1 1 1)", "r2SCAN": 2.46, "PBEsol": 2.45, "RPBE": 1.9, "r2SCAN+rVV10": 2.81}, {"member": "(1 0 0)", "r2SCAN": 3.13, "PBEsol": 3.15, "RPBE": 2.36, "r2SCAN+rVV10": 3.51}, {"member": "(1 1 0)", "r2SCAN": 2.66, "PBEsol": 2.66, "RPBE": 2.03, "r2SCAN+rVV10": 3.01}], "agreement": {"margin": 0.03, "all methods": {"on_each_member's_sign": {"agree": 3, "disagree": 0}, "on_each_pair's_order": {"agree": 3, "disagree": 0}}, "PBEsol against r2SCAN": {"on_each_member's_sign": {"agree": 3, "disagree": 0}, "on_each_pair's_order": {"agree": 3, "disagree": 0}, "mean_difference": 0.00333, "mean_absolute_difference_as_percent_of_the_mean_size": 0.4, "mean_absolute_difference_in_changes_between_members_as_percent_of_their_mean_size": 4.5}, "RPBE against r2SCAN": {"on_each_member's_sign": {"agree": 3, "disagree": 0}, "on_each_pair's_order": {"agree": 3, "disagree": 0}, "mean_difference": -0.653, "mean_absolute_difference_as_percent_of_the_mean_size": 23.8, "mean_absolute_difference_in_changes_between_members_as_percent_of_their_mean_size": 31.3}, "r2SCAN+rVV10 against r2SCAN": {"on_each_member's_sign": {"agree": 3, "disagree": 0}, "on_each_pair's_order": {"agree": 3, "disagree": 0}, "mean_difference": 0.36, "mean_absolute_difference_as_percent_of_the_mean_size": 13.1, "mean_absolute_difference_in_changes_between_members_as_percent_of_their_mean_size": 4.5}}}, {"quantity": "the rigid work of separation, in J/m²", "methods_and_checks": ["The work of separation is the energy to part the crystal at a cut, per unit area, and so is the sum of the two new faces' energies. The rigid one moves the two sides apart with no atom relaxed, and the traction is its slope with the opening. r²SCAN relaxed a member in VASP 6.6.1 (a patched build), and any other functional is a single point on its structures, strained to its own lattice but for HSE06 and r²SCAN+rVV10. The main method missed its check against published measurements, most of them taken from abstracts or at second hand: Griffith's toughness was off by 64% (1.3 MPa√m) at the median of 12 measured planes of metallic crystals, and too low in 9, as plastic flow adds to the real one, and the order was right in 60% of the pairs whose measurements differ by over 30%. The plane of lowest toughness was one that is seen to cleave most readily in 36 of 47 crystals."], "members": [{"member": "(1 1 1)", "r2SCAN": 2.52, "PBEsol": 2.5, "RPBE": 1.955, "r2SCAN+rVV10": 2.87}, {"member": "(1 0 0)", "r2SCAN": 3.45, "PBEsol": 3.45, "RPBE": 2.63, "r2SCAN+rVV10": 3.82}, {"member": "(1 1 0)", "r2SCAN": 2.67, "PBEsol": 2.67, "RPBE": 2.04, "r2SCAN+rVV10": 3.03}], "agreement": {"margin": 0.03, "all methods": {"on_each_member's_sign": {"agree": 3, "disagree": 0}, "on_each_pair's_order": {"agree": 3, "disagree": 0}}, "PBEsol against r2SCAN": {"on_each_member's_sign": {"agree": 3, "disagree": 0}, "on_each_pair's_order": {"agree": 3, "disagree": 0}, "mean_difference": -0.00667, "mean_absolute_difference_as_percent_of_the_mean_size": 0.2, "mean_absolute_difference_in_changes_between_members_as_percent_of_their_mean_size": 2.2}, "RPBE against r2SCAN": {"on_each_member's_sign": {"agree": 3, "disagree": 0}, "on_each_pair's_order": {"agree": 3, "disagree": 0}, "mean_difference": -0.672, "mean_absolute_difference_as_percent_of_the_mean_size": 23.3, "mean_absolute_difference_in_changes_between_members_as_percent_of_their_mean_size": 27.4}, "r2SCAN+rVV10 against r2SCAN": {"on_each_member's_sign": {"agree": 3, "disagree": 0}, "on_each_pair's_order": {"agree": 3, "disagree": 0}, "mean_difference": 0.36, "mean_absolute_difference_as_percent_of_the_mean_size": 12.5, "mean_absolute_difference_in_changes_between_members_as_percent_of_their_mean_size": 2.2}}}, {"quantity": "the peak of the rigid traction, in GPa", "methods_and_checks": ["The work of separation is the energy to part the crystal at a cut, per unit area, and so is the sum of the two new faces' energies. The rigid one moves the two sides apart with no atom relaxed, and the traction is its slope with the opening. r²SCAN relaxed a member in VASP 6.6.1 (a patched build), and any other functional is a single point on its structures, strained to its own lattice but for HSE06 and r²SCAN+rVV10. The main method missed its check against published measurements, most of them taken from abstracts or at second hand: Griffith's toughness was off by 64% (1.3 MPa√m) at the median of 12 measured planes of metallic crystals, and too low in 9, as plastic flow adds to the real one, and the order was right in 60% of the pairs whose measurements differ by over 30%. The plane of lowest toughness was one that is seen to cleave most readily in 36 of 47 crystals."], "members": [{"member": "(1 1 1)", "r2SCAN": 17.5, "PBEsol": 17.0, "RPBE": 14.4, "r2SCAN+rVV10": 18.2}, {"member": "(1 0 0)", "r2SCAN": 20.4, "PBEsol": 20.2, "RPBE": 16.8, "r2SCAN+rVV10": 21.1}, {"member": "(1 1 0)", "r2SCAN": 18.8, "PBEsol": 18.4, "RPBE": 15.4, "r2SCAN+rVV10": 19.5}], "agreement": {"margin": 0.3, "all methods": {"on_each_member's_sign": {"agree": 3, "disagree": 0}, "on_each_pair's_order": {"agree": 3, "disagree": 0}}, "PBEsol against r2SCAN": {"on_each_member's_sign": {"agree": 3, "disagree": 0}, "on_each_pair's_order": {"agree": 3, "disagree": 0}, "mean_difference": -0.367, "mean_absolute_difference_as_percent_of_the_mean_size": 1.9, "mean_absolute_difference_in_changes_between_members_as_percent_of_their_mean_size": 10.3}, "RPBE against r2SCAN": {"on_each_member's_sign": {"agree": 3, "disagree": 0}, "on_each_pair's_order": {"agree": 3, "disagree": 0}, "mean_difference": -3.37, "mean_absolute_difference_as_percent_of_the_mean_size": 17.8, "mean_absolute_difference_in_changes_between_members_as_percent_of_their_mean_size": 17.2}, "r2SCAN+rVV10 against r2SCAN": {"on_each_member's_sign": {"agree": 3, "disagree": 0}, "on_each_pair's_order": {"agree": 3, "disagree": 0}, "mean_difference": 0.7, "mean_absolute_difference_as_percent_of_the_mean_size": 3.7, "mean_absolute_difference_in_changes_between_members_as_percent_of_their_mean_size": 0.0}}}, {"quantity": "Griffith's toughness at its least, in MPa√m", "methods_and_checks": ["The work of separation is the energy to part the crystal at a cut, per unit area, and so is the sum of the two new faces' energies. The rigid one moves the two sides apart with no atom relaxed, and the traction is its slope with the opening. r²SCAN relaxed a member in VASP 6.6.1 (a patched build), and any other functional is a single point on its structures, strained to its own lattice but for HSE06 and r²SCAN+rVV10. The main method missed its check against published measurements, most of them taken from abstracts or at second hand: Griffith's toughness was off by 64% (1.3 MPa√m) at the median of 12 measured planes of metallic crystals, and too low in 9, as plastic flow adds to the real one, and the order was right in 60% of the pairs whose measurements differ by over 30%. The plane of lowest toughness was one that is seen to cleave most readily in 36 of 47 crystals."], "members": [{"member": "(1 1 1)", "r2SCAN": 0.57}, {"member": "(1 0 0)", "r2SCAN": 0.61}, {"member": "(1 1 0)", "r2SCAN": 0.56}]}]}